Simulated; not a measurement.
{"formula": "Na2Pt(SeO3)2", "space_group": "C2/m", "property": "orbital make-up of the electronic states", "method": {"name": "r²SCAN, with Löwdin's projections of the states", "program": "our DFT code", "known_error": "In our tests on 61 crystals, our DFT code and VASP agreed within 0.05 eV on a centre and 1 point on a share nine times in ten, but another choice of orbitals often changes a share by 10 to 60% of itself, and typically moves a centre by 0.1 eV, or by 0.3 for an early metal's d and 0.7 for a metal's p."}, "notes": ["Our DFT code projects the states on free atoms' orbitals, made orthogonal by Löwdin's method, and our own script averages over energy, so counts and shares are approximate.", "A shell's centre is the mean energy of the middle 80% of its filled states, over all its element's atoms, and its marks are the means around their 10% and 90% points. Its count includes its share of the bonds, so a formally empty shell has one too.", "What a shell has below the lowest energy that is counted, as in the 2s bands of N, O and F, is left out, so its count can be short.", "Energies are from the valence-band top, and states are counted down to −12 eV. A shell may have gaps between its marks, so its centre is a mean and needn't be a level. Weight in a distant band can pull a mark far out, and the centre too.", "The shares of the highest filled and the lowest empty state are means over any states that are degenerate with them. Those within 0.3 eV can differ, since a flatter band nearby can outweigh that state.", "The rest of the states lies in shells that aren't named, such as most elements' outer s, or in no orbital, as between the atoms. Most metals' empty p shells aren't projected on, so their neighbours' counts and shares take in part of that weight.", "These states are calculated without spin–orbit coupling, which would split Pt 5d and Se 4p.", "The remaining notes are on the crystal's structure and ground state.", "In our tests on compounds of Rh, Ir, Pd, Pt or Au with oxygen or a halogen, the gap in r²SCAN was typically 30 to 50% narrower than HSE06's, which may itself be too wide.", "With spin–orbit coupling a gap in r²SCAN is usually too narrow, so it needn't be nearer the real one than the gap without."], "structure": {"cell": {"a": 11.236, "b": 5.349, "c": 6.766, "beta": 121.18}, "sites": [["Na", "4i", 0.3559, 0, 0.2141], ["Pt", "2a", 0, 0, 0], ["Se", "4i", 0.2986, 0, 0.6987], ["O", "4i", 0.4078, 0, 0.6045], ["O", "8j", 0.1544, 0.2542, 0.1045]], "relaxed_in": "r²SCAN", "starting_structure": "a calculated one from the Alexandria database"}, "values": {"filled_shells": {"Pt 5d": {"electrons_per_atom": 8.3, "centre_eV": -1.48, "lower_mark_eV": -5.6, "upper_mark_eV": -0.2}, "Se 4p": {"electrons_per_atom": 2.1, "centre_eV": -5.86, "lower_mark_eV": -7.5, "upper_mark_eV": -2.1}, "O 2p": {"electrons_per_atom": 4.8, "centre_eV": -3.95, "lower_mark_eV": -7.1, "upper_mark_eV": -1.7}}, "shares_within_0.3_eV_of_the_valence_band_top_percent": {"Pt 5d": 62, "O 2p": 33, "Se 4p": 1, "the rest": 3}, "shares_within_0.3_eV_of_the_conduction_band_bottom_percent": {"Pt 5d": 39, "Se 4p": 22, "O 2p": 22, "the rest": 16}, "shares_of_the_highest_filled_state_percent": {"Pt 5d": 59, "O 2p": 37, "Se 4p": 1, "the rest": 3}, "shares_of_the_lowest_empty_state_percent": {"Pt 5d": 35, "Se 4p": 25, "O 2p": 22, "the rest": 18}}, "ground_state": {"method": "r²SCAN", "program": "our DFT code", "energy_above_hull_meV_per_atom": 34, "magnetic_order": "none"}, "run_times": {"this_property": ["Our DFT code, r²SCAN single point with density of states (11 atoms, 6×6×6 k-mesh, 13×13×13 k-mesh for the density of states): 47 s on 16 vCPUs (Intel Xeon)."]}}